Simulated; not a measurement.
{"formula": "Ga1.5Al0.5O3", "space_group": "C2/m", "property": "random alloy", "of": {"alloy": "(Ga1-xAlx)2O3", "x": 0.25}, "method": {"name": "r²SCAN on a special quasirandom cell of 120 atoms, at 0 K and without the entropy of mixing; the gap is HSE06's without spin–orbit coupling, self-consistent on one k-point, plus what a dense mesh adds in the end members, and with degenerate band edges averaged", "program": "The DFT code, and icet 4.0 for the arrangement", "known_error": "In our tests on crystals other than halides to which it gave 4 to 6 eV, HSE06 missed 14 measured band gaps by 0.4 eV on average, nearly always too narrow, and 28 edges of absorption by as much, either way; in 15 alloys, mostly of tetrahedral semiconductors, its bowing was 0.2 eV off on average."}, "notes": ["The distances are means over each shared site's 4 or 6 nearest atoms.", "Al is spread evenly over 2 kinds of site, though real atoms may prefer one.", "The formation energy is relative to fcc Al, α-Ga and O₂ molecules.", "Our list of phases has no other structure of this formula, so none was compared.", "Coordinates of k are in the reciprocal axes of the conventional cell."], "structure": {"cell": {"a": 12.149, "b": 3.006, "c": 5.76, "beta": 103.85}, "sites": [[{"Ga": 0.75, "Al": 0.25}, "4i", 0.0904, 0, 0.2948], [{"Ga": 0.75, "Al": 0.25}, "4i", 0.3415, 0, 0.1852], ["O", "4i", 0.1632, 0, 0.6088], ["O", "4i", 0.1734, 0, 0.0646], ["O", "4i", 0.4961, 0, 0.7566]], "relaxed_in": "r²SCAN", "starting_structure": "one between the relaxed Ga2O3 and Al2O3, both begun in the structure of Ga2O3, which is a measured one from the Crystallography Open Database"}, "values": {"band_gap_eV": 4.63, "band_gap_with_spin_orbit_eV": 4.63, "gap_type": "indirect", "valence_top_at": "near k = (1, 0.1, −0.5)", "conduction_bottom_at": "Γ", "least_direct_gap_eV": 4.73, "bowing_at_this_x_eV": 0.78, "end_members_gaps_in_this_structure_eV": {"Ga2O3": 4.18, "Al2O3": 6.57}, "mixing_energy_meV_per_atom": 3.9, "interaction_parameter_eV_per_shared_site": 0.052, "formation_energy_eV_per_atom": -2.383, "density_g_per_cm3": 5.4, "volume_Å3_per_atom": 10.21, "volume_above_vegards_law_percent": 0.0, "mean_nearest_neighbour_distances_Å": {"Ga–O": 1.93, "Al–O": 1.87}}, "measured": ["Measured on Al0.5Ga1.5O3 (alloy, monoclinic beta, C2/m): band gap 5.15 eV (film, XPS energy loss onset)."], "ground_state": {"method": "r²SCAN", "program": "dft", "energy_above_hull_meV_per_atom": 9}, "notes_on_the_results": {"notes": ["Among measured and predicted phases the hull is of Ga2O3 (C2/m) and Al2O3 (R-3c), and lies 5 meV per atom below the end members in this structure, from which the mixing energy is taken.", "The structure is the supercell's average, in Ga2O3's symmetry, and the atoms lie up to 0.10 Å from its sites. A learned potential took the relaxation's first steps, and DFT finished it."]}, "run_times": {"this_property": ["r²SCAN single point, 6 runs (10 atoms): from 5 s (450 k-points) to 13 s (96 k-points, spin-polarised) on 4 vCPUs, summing to 59 s.", "r²SCAN relaxation, 2 runs (10 atoms, 96 k-points): 7 s (5 steps) and 18 s (6 steps) on 4 vCPUs.", "r²SCAN relaxation (120 atoms, 2×2×2 k-mesh, 5 steps): 3.5 min on 16 vCPUs (AMD EPYC).", "r²SCAN single point with band energies, 7 runs (10 atoms): from 3 s (12 k-points, bands at 4 k-points) to 12 s (96 k-points, bands at 179 k-points) on 4 vCPUs, summing to 42 s.", "r²SCAN single point with band energies (120 atoms, 1 k-point, bands at 6 k-points): 2.2 min on 16 vCPUs (AMD EPYC).", "The learned potential PET-MAD, relaxations of the shaken end members, with the choice of their supercell (120 atoms): 35 s on 4 vCPUs (Intel Xeon).", "HSE06 single point with band energies, 4 runs (10 atoms, bands at 4 k-points): from 12 s to 42 s (both of those: 12 k-points) on 16 vCPUs, summing to 92 s.", "icet and the learned potential PET-MAD, search for a special quasirandom structure, and its relaxation to start DFT from (120 atoms): 25 s on 4 vCPUs (Intel Xeon).", "r²SCAN+SOC single point with band energies, 2 runs (10 atoms, 12 k-points, bands at 4 k-points): 10 to 29 s each on 4 vCPUs.", "HSE06 single point with unfolded bands (120 atoms, 1 k-point, bands at 4 k-points): 12 min on 16 vCPUs (AMD EPYC).", "Together these used 5.3 vCPU-hours.", "Its runs, timed or not, include those on its pure end members."]}}